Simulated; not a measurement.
{"material": "amorphous C₉₃H₇ at 2.408 g/cm³", "nominal_atomic_percent": {"C": 93.0, "H": 7.0}, "how_its_cells_were_made": "Learned potentials (NEPs) cooled 6 melts of about 106 atoms (starting temperature 4000 K) at 140 to 560 K/ps, at the stated density. Of several coolings of each, the amorphous one of lowest energy was annealed by the learned potential PET-MAD. The amorphous ones were 5 from NEP89. VASP, in r²SCAN+rVV10 without spin, then relaxed each glass's atoms at 0 K. Springs hindered gas molecules from forming while it was hot. The density is an input. So fast a quench leaves far more dangling bonds than a real film has, and the composition may really crystallise or unmix.", "remarks": ["Some of these results are doubtful; see the notes after them."], "cell": "Number 3 of 5. One cell's values scatter about the glass's.", "atoms_in_the_cell": {"C": 99, "H": 8}, "structure": {"method": "A learned potential's quench, last relaxed in r²SCAN+rVV10 by our DFT code.", "cubic_cell_side_angstrom": 9.381, "positions_angstrom": {"C": [[2.35, 3.75, 5.86], [5.56, 6.44, 1.26], [7.0, 8.0, 5.56], [8.36, 7.29, 9.12], [8.73, 6.64, 6.63], [8.74, 6.92, 4.16], [0.67, 1.24, 5.0], [3.41, 6.42, 5.42], [1.19, 1.54, 1.02], [2.16, 7.2, 3.43], [3.96, 2.94, 1.66], [8.16, 2.26, 0.77], [6.53, 5.6, 0.26], [4.93, 5.36, 2.07], [9.35, 0.28, 8.06], [6.18, 9.1, 5.76], [6.29, 7.06, 7.58], [5.18, 4.54, 5.3], [7.94, 3.85, 2.57], [5.85, 4.47, 7.68], [7.86, 6.41, 2.0], [0.37, 2.47, 7.01], [2.29, 1.15, 2.03], [8.48, 2.87, 3.47], [2.38, 4.73, 3.8], [2.05, 5.81, 3.02], [5.84, 9.33, 3.37], [1.52, 3.49, 7.09], [3.65, 9.03, 8.39], [2.1, 0.69, 6.89], [5.27, 2.63, 3.71], [2.25, 4.42, 9.11], [2.78, 2.52, 2.41], [3.26, 5.01, 0.49], [0.55, 0.92, 3.68], [1.61, 8.21, 2.72], [5.97, 0.09, 7.09], [1.63, 1.87, 9.04], [4.79, 8.5, 9.22], [9.33, 7.2, 8.02], [3.3, 0.88, 7.87], [6.81, 8.53, 1.03], [1.19, 5.16, 8.56], [6.56, 8.08, 3.25], [3.37, 6.45, 0.23], [4.64, 5.81, 4.79], [9.11, 5.17, 6.49], [1.71, 8.54, 6.96], [5.66, 2.41, 6.2], [3.14, 2.04, 8.74], [2.42, 2.67, 4.94], [7.44, 7.73, 4.26], [7.86, 5.17, 2.94], [5.55, 3.86, 6.42], [0.47, 8.49, 7.69], [2.26, 3.15, 8.43], [0.17, 7.23, 5.44], [7.56, 3.43, 1.27], [6.63, 7.36, 1.95], [5.28, 0.65, 2.27], [4.52, 7.15, 0.46], [4.88, 5.23, 3.43], [1.82, 0.23, 3.17], [9.11, 1.72, 2.91], [1.09, 6.51, 8.64], [5.85, 0.53, 4.67], [8.34, 5.48, 4.2], [9.3, 1.73, 1.49], [6.27, 3.51, 8.66], [6.53, 2.17, 8.39], [5.74, 8.32, 7.96], [1.41, 7.75, 5.67], [4.96, 2.04, 2.44], [2.74, 0.05, 4.43], [7.99, 6.11, 0.52], [2.67, 8.12, 8.02], [5.55, 1.87, 4.87], [2.34, 7.08, 8.84], [2.44, 3.24, 3.59], [8.99, 7.12, 2.64], [7.78, 8.52, 0.07], [5.61, 0.02, 0.9], [9.31, 2.22, 5.64], [8.68, 3.19, 4.85], [0.93, 1.32, 7.75], [0.49, 7.87, 1.96], [7.3, 7.11, 6.57], [8.18, 0.33, 8.78], [8.64, 4.59, 5.23], [7.6, 1.61, 9.09], [4.16, 4.35, 1.35], [5.93, 1.52, 7.27], [2.12, 1.12, 5.41], [2.58, 7.7, 4.76], [5.12, 3.96, 4.03], [6.08, 5.74, 8.21], [6.7, 4.12, 0.43], [2.57, 5.04, 5.2], [0.68, 4.67, 7.35]], "H": [[3.76, 0.28, 4.2], [0.35, 8.22, 0.96], [3.6, 6.57, 6.48], [1.67, 5.64, 2.02], [5.83, 0.89, 0.3], [8.68, 5.3, 0.32], [8.93, 2.87, 7.6], [3.08, 0.63, 1.47]]}}, "density": {"method": "It's an input.", "g_per_cm3": 2.41}, "pressure": {"method": "The static pressure at that density, in r²SCAN+rVV10 by our DFT code.", "known_error": "It was within 1.5 GPa of VASP's in 19 films. It depends on the quench, and isn't a prediction of a deposited film's stress.", "gpa": 5.0}, "thermal_conductivity": {"method": "Calculated by the harmonic theory of Allen and Feldman, in r²SCAN+rVV10 without spin, by our plane-wave PAW DFT code. That relaxed the cell's atoms again at its volume, to 0.003 eV/Å, and found its force constants by perturbation theory, at 500 eV and the k-point (¼, ¼, ¼). They were interpolated to 4×4×4 wavevectors. The long-ranged forces of the Born charges are left out in this cell, where the filled and empty levels at that k-point, which may be a defect's, lie within 0.5 eV, and the levels there are smeared by 0.05 eV. A mode's diffusivity sums its couplings to the others by the heat flux, and we gave that sum's delta function a Gaussian's standard deviation of 2.7 meV, which is four spacings of the lower half of the modes. The modes have Bose–Einstein statistics, and the structure is frozen at every temperature. Anharmonicity, the long free paths of sound waves, any electrons' heat and a film's interfaces are left out.", "known_error": "It failed its check, and can read far too low. For 17 films of silicon nitride, silicon and carbon at room temperature, it gave a median 0.7 of the measured value, and 0.4 to 1.0 for eight in ten. It told them apart no better than one constant does. Hydrogenated silicon came out at a third of the measured value, and a bulk diamond-like carbon at under a tenth. Three carbon films read 0.8 to 1.5 at room temperature, and 0.4 to 0.9 at 100 K.", "cautions": ["Some of these results are doubtful; see the notes after them."], "at_300_k_w_per_m_k": 1.74, "along_x_y_and_z_at_300_k_w_per_m_k": [1.05, 2.16, 2.02], "by_temperature_w_per_m_k": {"100 K": 0.416, "150 K": 0.769, "200 K": 1.13, "250 K": 1.46, "300 K": 1.74, "400 K": 2.18, "500 K": 2.48, "600 K": 2.68}, "notes_on_the_results": {"cautions": ["In this cell, halving or doubling the Gaussian changes the value at 100 K by 21%."]}}, "notes_on_the_results": {"remarks": ["1 of the 6 melts ended with crystallites or stacked layers, and is left out."]}, "run_times": ["r²SCAN+rVV10 relaxation, perturbation theory and Allen–Feldman sums in our DFT code (107 atoms): 327 s on 16 vCPUs (AMD EPYC)."]}